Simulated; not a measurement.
{"formula": "Sr3Ag2", "space_group": "R-3", "property": "plasma frequency and Fermi velocity", "method": {"name": "r²SCAN", "program": "The DFT code and BoltzTraP2 26.3.1", "known_error": "In our tests on 28 metals, its plasma frequencies missed the measured ones by 13% in the median and were mostly too high, most of all in the magnets Fe and FeSn, at 1.7 and 2.6 times the measured."}, "notes": ["BoltzTraP2 interpolated the bands from 6001 irreducible k-points. The sums over the Fermi surface are at 300 K, without spin–orbit coupling. The plasma frequency is Drude's, unscreened. All electrons are taken to have one mean free path λ, which isn't calculated. Correlations that make electrons heavier are left out."], "caution": "The crystal's structure or ground state is in some doubt; see the notes after the results.", "structure": {"cell": {"a": 10.006, "c": 18.578}, "sites": [["Sr", "3a", 0, 0, 0], ["Sr", "6c", 0, 0, 0.2067], ["Sr", "18f", 0.0191, 0.2598, 0.5943], ["Ag", "18f", 0.0259, 0.6006, 0.5618]], "relaxed_in": "r²SCAN", "starting_structure": "a measured one from the Crystallography Open Database"}, "values": {"plasma_frequency_eV": 2.48, "rms_fermi_velocity_1e5_m_per_s": 3.67, "resistivity_times_mean_free_path_1e-16_ohm_m2": 31.3, "lowest_plasma_frequency_eV": 2.28, "highest_plasma_frequency_eV": 2.84, "resistivity_times_mean_free_path_along_best_axis_1e-16_ohm_m2": 25.6, "resistivity_times_mean_free_path_along_worst_axis_1e-16_ohm_m2": 35.1}, "ground_state": {"method": "r²SCAN", "program": "dft", "energy_above_hull_meV_per_atom": 0, "magnetic_order": "none"}, "notes_on_the_results": {"notes": ["The plasma frequency is 2.28 eV in the ab plane and 2.84 along c, with a root mean square of 2.48.", "The resistivity times λ is 35.1 × 10⁻¹⁶ Ω m² in the ab plane and 25.6 along c, with a harmonic mean of 31.3.", "The remaining notes are on the crystal's structure and ground state.", "Learned potentials relaxed some other structures of this formula and put them higher, and DFT didn't calculate them, so one may still be lower."]}, "run_times": {"this_property": ["r²SCAN single point with band energies, 16 runs (15 atoms, 80 k-points): from 14 s (bands at 30 k-points) to 2.3 min (bands at 1,200 k-points) on 16 vCPUs (AMD EPYC), summing to 18 min.", "BoltzTraP2, band interpolation and Boltzmann transport, 5 runs (15 atoms, 8 bands): from 3 s (30 irreducible k-points) to 14 s (1,676 irreducible k-points) on 4 vCPUs (AMD EPYC), summing to 28 s.", "BoltzTraP2, band interpolation and Boltzmann transport (15 atoms, 8 bands, 6,001 irreducible k-points): 91 s on 32 vCPUs (AMD EPYC).", "Together these used 5.8 vCPU-hours."]}}